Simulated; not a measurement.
{"material": "amorphous Sn₈₀In₁₂Si₈ oxide", "nominal_atomic_percent": {"In": 4.08, "O": 65.99, "Si": 2.72, "Sn": 27.21}, "how_its_cells_were_made": "The learned potential PET-MAD-S 1.6 cooled 6 melts of about 100 atoms (starting temperature 3400 to 3900 K) at 74 to 86 K/ps, with its pressure corrected to DFT's, to 45% of their starting temperature, and then to 300 K in a few ps. VASP, in r²SCAN+rVV10 without spin, then relaxed each glass's atoms and volume at 0 K. Springs kept the hot anions from pairing. So fast a quench leaves more disorder than a real glass has, and the composition may really crystallise or unmix.", "cell": "Number 5 of 6. One cell's values scatter about the glass's.", "atoms_in_the_cell": {"In": 4, "O": 66, "Si": 3, "Sn": 27}, "structure": {"method": "A learned potential's quench, last relaxed in r²SCAN+rVV10 by our DFT code.", "cubic_cell_side_angstrom": 10.862, "positions_angstrom": {"In": [[4.18, 2.88, 1.97], [3.23, 8.2, 2.6], [9.55, 0.88, 5.09], [4.48, 8.52, 8.9]], "O": [[3.25, 8.85, 4.61], [4.72, 9.97, 2.55], [8.24, 7.21, 6.84], [5.52, 0.73, 8.22], [1.61, 10.31, 10.13], [4.11, 9.18, 10.81], [8.89, 3.36, 1.28], [5.24, 3.94, 5.6], [8.87, 0.27, 9.72], [5.34, 7.42, 1.81], [2.7, 1.46, 1.77], [3.34, 3.41, 3.73], [4.2, 9.5, 7.01], [7.67, 10.84, 5.04], [8.65, 7.16, 9.47], [2.89, 1.65, 6.44], [7.69, 9.74, 7.78], [7.68, 5.62, 4.67], [10.1, 10.58, 3.23], [6.04, 1.93, 2.81], [3.18, 1.63, 9.96], [0.63, 6.47, 9.84], [7.13, 4.63, 7.94], [10.06, 9.06, 0.41], [0.21, 7.75, 2.72], [5.41, 6.7, 9.84], [8.88, 8.0, 4.39], [0.62, 5.21, 1.82], [1.47, 9.92, 6.84], [2.31, 6.37, 3.53], [4.93, 6.46, 4.39], [6.86, 2.21, 6.64], [1.35, 3.64, 10.8], [10.6, 9.27, 8.67], [8.04, 7.35, 1.96], [2.0, 9.81, 1.78], [1.83, 0.57, 4.32], [3.68, 5.03, 1.32], [2.0, 4.27, 5.72], [6.26, 8.6, 4.74], [2.97, 5.16, 9.34], [3.24, 6.45, 6.49], [9.88, 9.7, 6.12], [7.3, 5.0, 10.4], [4.32, 3.16, 8.26], [9.25, 1.41, 7.24], [6.4, 4.95, 2.36], [4.82, 0.62, 5.1], [5.37, 3.39, 0.36], [8.25, 2.84, 4.37], [9.26, 4.52, 6.43], [0.5, 2.45, 3.07], [7.16, 2.4, 9.46], [5.24, 0.6, 0.41], [0.28, 7.38, 6.79], [0.75, 1.91, 8.57], [5.72, 7.52, 7.45], [0.07, 2.28, 5.7], [2.43, 8.0, 8.81], [2.27, 7.43, 0.85], [10.71, 5.56, 4.26], [6.75, 9.17, 10.13], [0.04, 1.27, 0.75], [7.42, 10.0, 2.28], [0.99, 4.39, 7.95], [9.38, 3.64, 9.17]], "Si": [[0.17, 9.05, 7.05], [7.82, 3.9, 9.34], [0.72, 6.28, 3.12]], "Sn": [[7.04, 6.55, 8.58], [1.79, 6.28, 7.97], [10.84, 0.53, 9.75], [6.7, 6.85, 3.36], [10.34, 3.14, 7.45], [2.98, 10.54, 5.74], [3.52, 5.12, 4.85], [4.57, 7.9, 5.83], [1.05, 8.37, 10.39], [0.97, 0.48, 2.5], [5.52, 5.49, 0.55], [5.18, 1.98, 9.79], [2.03, 5.54, 0.26], [6.14, 0.02, 3.7], [7.49, 3.28, 2.61], [7.93, 9.0, 5.92], [9.51, 6.35, 5.55], [7.32, 4.0, 5.85], [3.22, 0.05, 0.46], [10.84, 3.27, 1.33], [9.34, 8.78, 2.48], [2.35, 3.2, 8.96], [7.56, 0.86, 8.08], [8.68, 9.08, 9.64], [5.91, 9.37, 1.01], [4.85, 2.12, 6.57], [1.79, 2.57, 4.78]]}}, "density": {"method": "The volume that VASP's r²SCAN+rVV10 gave after the learned potential's quench.", "known_error": "It was 4% from the measured density (root mean square) in 45 oxide glasses and dense films.", "g_per_cm3": 6.23}, "thermal_conductivity": {"method": "Calculated by the harmonic theory of Allen and Feldman, in r²SCAN+rVV10 without spin, by our plane-wave PAW DFT code. That relaxed the cell's atoms again at its volume, to 0.003 eV/Å, and found its force constants by perturbation theory, at 500 eV and Γ. They were interpolated to 4×4×4 wavevectors, with the long-ranged forces of the Born charges. A mode's diffusivity sums its couplings to the others by the heat flux, and we gave that sum's delta function a Gaussian's standard deviation of 1.1 meV, which is four spacings of the lower half of the modes. The modes have Bose–Einstein statistics, and the structure is frozen at every temperature. Anharmonicity, the long free paths of sound waves, any electrons' heat and a film's interfaces are left out.", "known_error": "It usually reads low, and it failed its check on films. For about 55 bulk oxide glasses at room temperature, it gave a median 0.8 of the measured value, and 0.65 to 1.1 for eight in ten. About a quarter of those were measured as diffusivities, which we multiplied by our own heat capacities. For 19 oxide and nitride films the median was 0.8 too, but that range was 0.5 to 1.6, and it predicted the changes between one laboratory's films no better than assuming none. In–Zn and In–Ga–Zn oxides read 0.45 to 0.75, and no oxide of Hf or Zr could be checked. Other temperatures are nearly unchecked, and the cold values can be much lower still, as Si₃N₄'s was at 100 K.", "cautions": ["Some of these results are doubtful; see the notes after them."], "at_300_k_w_per_m_k": 0.751, "along_x_y_and_z_at_300_k_w_per_m_k": [0.731, 0.796, 0.725], "by_temperature_w_per_m_k": {"100 K": 0.411, "150 K": 0.545, "200 K": 0.639, "250 K": 0.704, "300 K": 0.751, "400 K": 0.808, "500 K": 0.839, "600 K": 0.858}, "notes_on_the_results": {"cautions": ["In this cell, the Bragg reflections are near or over our limit for a glass, so there may be some crystalline order."]}}, "dielectric_response": {"method": "Perturbation theory in r²SCAN+rVV10 by our DFT code, on a shifted 2×2×2 mesh, with the ions' part from the harmonic modes at Γ. One soft mode can dominate that part in a cell.", "known_error": "These weren't themselves checked against measurements. In 356 oxide cells both constants were a median 2% above those of a method in VASP, whose static constant erred by about 25% against measured oxides. That one was 1.6 to 1.8 times too high for five of nine films with much La or Zr, and only 0.4 to 0.6 of the four highest measured constants, those of Nb₂O₅, SrTa₂O₆, LaLuO₃ and a bismuth borate.", "electronic_dielectric_constant": 4.05, "static_dielectric_constant": 13.2, "mean_born_charges_e": {"In": 3.49, "O": -2.04, "Si": 3.39, "Sn": 4.09}}, "run_times": ["r²SCAN+rVV10 relaxation, perturbation theory with a field and Allen–Feldman sums in our DFT code (100 atoms): 731 s on 16 vCPUs (AMD EPYC)."]}